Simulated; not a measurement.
{"formula": "In2VF4", "space_group": "Pbam", "property": "magnetic ground state among collinear orders", "method": {"name": "r²SCAN+U (U = 1 eV on V)", "program": "dft", "known_error": "On oxides and halides with a U in our tests, it told rightly whether a magnet has a net moment or is an antiferromagnet in 158 of 184, missed measured ordered moments by 0.3 μB on average, and gave an order to 10 of 11 that really have none. Its competing phases and elements may have used any of our builds. Put on one zero, their energies agreed within 0.13 meV per atom in nine of ten, but about one magnetic run in fifty ended in another state."}, "notes": ["The moments are spins alone, and a site's is that within a sphere whose radius is about 0.4 of its atom's shortest bond."], "caution": "Some of these results are doubtful; see the notes after them.", "structure": {"cell": {"a": 8.475, "b": 9.231, "c": 3.233}, "sites": [["In", "4g", 0.1415, 0.3449, 0], ["V", "2b", 0, 0, 0.5], ["F", "4g", 0.1333, 0.0802, 0], ["F", "4h", 0.1479, 0.8218, 0.5]], "relaxed_in": "r²SCAN+U (U = 1 eV on V)", "starting_structure": "a calculated one from the Alexandria database"}, "values": {"magnetic_order": "antiferromagnetic", "kind_of_order_is_decided_in_this_method": true, "net_moment_μB_per_formula_unit": 0.0, "site_moments_μB": {"V": [2.24, -2.24]}, "list_of_orders": [{"order": "spins opposed in all of the V–V pairs at 3.26 Å and half at 6.25 Å", "energy_meV_per_magnetic_atom": -4.3}, {"order": "the ground state's order (spins opposed in all of the V–V pairs at 3.26 Å and none at 6.25 Å)", "energy_meV_per_magnetic_atom": -4.2}, {"order": "spins opposed in all of the V–V pairs at 3.26 Å and all at 6.25 Å", "energy_meV_per_magnetic_atom": -4.1}, {"order": "spins opposed in half of the V–V pairs at 3.26 Å and none at 6.25 Å", "energy_meV_per_magnetic_atom": -1.7}, {"order": "parallel spins", "energy_meV_per_magnetic_atom": 0}]}, "ground_state": {"method": "r²SCAN+U", "program": "dft", "energy_above_hull_meV_per_atom": 83}, "notes_on_the_results": {"notes": ["By their coarse meshes of k-points, the list's energies can be several meV off.", "In a separate calculation of its elastic constants at 0 K, a strain lowered the structure's energy, so it came out mechanically unstable. These values are for it undistorted.", "Spins are opposed in all of the V–V pairs at 3.23 Å. The spins form alternating (001) layers, 3.2 Å apart.", "This is the lowest state found from eight collinear starts. The list's distances and energies, per V, are from rougher runs with fewer k-points, on the structure relaxed from parallel spins. With the two compared states relaxed and with the full k-points, this state lies 6.0 meV per V below parallel spins. The list leaves out further states, from +0.2 up.", "The electrons with a U may settle in several states, and this is the lowest that a search found in this cell.", "The crystal comes out as a metal with its U, which suits insulators: a U favours moments, and an order of charges or orbitals that would open a gap can be missed."]}}